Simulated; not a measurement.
{"formula": "InO", "space_group": "I4/mmm", "property": "point defect", "of": {"defect": "F on O's site"}, "method": {"name": "DD-RSH-CAM supercell at one k-point, with the atoms held where r²SCAN left them after a search in PBEsol, and corrected for its size", "program": "VASP 6.6.1, with our DFT code for the band gap and the permittivities, and pydefect 0.10.1 for the correction", "known_error": "Seventeen donors' levels were 0.19 eV from measured ones on average, but the six deeper than 0.1 eV were 0.4 off and the worst 1.7."}, "notes": ["Charges from +1 to −1 were calculated, in a supercell of 48 atoms whose images lie 9.6 Å apart. There, at one mean-value k-point, away from Γ, VASP relaxed eight defect structures with PBEsol, and then, with r²SCAN, the best at each charge that the defect held. A relaxation stops, often at its first step in the second functional, once it is predicted to gain under 4 meV more in the first or 8 meV in the second, and that gain is counted. One that runs out of steps may have up to 50 meV left. The size correction (after Kumagai and Oba) uses a static permittivity of 9.4 to 11.8 by axis.", "Only the nearest neighbours are listed, so longer bonds may be left out.", "The remaining notes are on the crystal's structure and ground state.", "The gap of an oxide of Zn, Cd, In or tetravalent Sn in r²SCAN is often half the real one."], "caution": "Some of these results are doubtful; see the notes after them.", "values": {"host_band_gap_eV": 2.34, "stable_charges": [1, 0], "transition_levels": [{"charges": "+1/0", "above_valence_band_eV": 2.32, "below_conduction_band_eV": 0.02, "kind": "shallow donor"}]}, "structure": {"cell": {"a": 3.914, "c": 9.507}, "sites": [["In", "4e", 0, 0, 0.1458], ["O", "4d", 0, 0.5, 0.25]], "relaxed_in": "r²SCAN", "starting_structure": "a calculated one from the Alexandria database"}, "ground_state": {"method": "r²SCAN", "program": "our DFT code", "energy_above_hull_meV_per_atom": 0, "magnetic_order": "none"}, "notes_on_the_results": {"notes": ["VASP then ran DD-RSH-CAM on three of the defect's structures and on the perfect cell, with the atoms held. Those are the states that were stable in r²SCAN or might become so, and the hybrid hasn't tested any other charge. The valence-band top is the perfect cell's highest level, moved by r²SCAN's step from its k-point to the true top, and the gap of 2.3 eV is DD-RSH-CAM's by our DFT code. DD-RSH-CAM's share of exact exchange falls from 100% at short range to 19% at long range, which is the inverse of the crystal's electronic permittivity, and is half way between at 0.4 Å.", "As the Fermi level rises through the gap, the defect's charge goes from +1 to 0. (+1/0) is shallow: no deeper state of its electron was found, and a hydrogen-like model with a calculated band mass of 0.17 free-electron masses binds it by roughly 0.022 eV. No negative state was found to be stable in the gap.", "Counting from the valence-band top, the study from r²SCAN's energies, in HSE06's gap of 1.6 eV, has (+1/0) shallow, about 0.022 eV from the conduction-band bottom by a hydrogen-like model.", "At a charge of +1, it has 4 In at 2.33 Å and 4 O at 2.69 Å, where O had 4 In at 2.19 Å and 4 O at 2.77 Å.", "In DD-RSH-CAM some of the charge is in a band at a charge of 0, so that state is left out.", "At a charge of −1 the extra electrons spread widely from each of the search's usual starting structures that settled in PBEsol, whose conduction band lies too low. So three distorted starting structures were relaxed again at a k-point where that band lies 1.00 eV higher. The lowest structure that kept those electrons localised was relaxed in r²SCAN at the usual k-point, and kept them there too.", "These further numbers aren't settled. A state at a charge of 0 isn't counted, since some of the charge is in a band. If it is counted, then by DD-RSH-CAM's own states, at +1, 0 and −1, (+1/0) lies 0.50 eV inside the conduction band. The energy of so spread an electron depends on the cell. At its one k-point, the perfect crystal's lowest empty level lies 1.05 eV above the conduction-band bottom, and the electron gains up to 0.36 eV by exchange with itself.", "A shallow level's depth isn't the hybrid's own, since the model takes its mass and permittivity from the study in r²SCAN. In our tests on nine oxides of Zn, Cd or main-group metals, DD-RSH-CAM's gap was always wider than the measured one, by 0.7 eV on average. So this gap may be too wide, and levels may lie nearer one edge or both than is given."]}, "run_times": {"this_property": ["Our DFT code, r²SCAN DFPT permittivity and Born charges with their ground state (4 atoms, 288 k-points, further k-points of its own for the field's response): 25 s on 4 vCPUs (AMD EPYC).", "Our DFT code, RPA@r²SCAN dielectric matrix at one q-point with its ground state (4 atoms, 9 k-points, 654 empty bands, 150 eV screening cutoff): 7 s on 4 vCPUs (AMD EPYC).", "Our DFT code, DD-RSH-CAM single point (4 atoms, 243 k-points): 15 s on 16 vCPUs (AMD EPYC).", "Our DFT code, DD-RSH-CAM's screened stand-in single point with band energies (4 atoms, 243 k-points, bands at 1 k-point): 25 s on 16 vCPUs (AMD EPYC).", "Our DFT code, r²SCAN single point (4 atoms, 128 k-points): 2 s on 4 vCPUs (AMD EPYC 9R45).", "Our DFT code, HSE06 single point with band energies (4 atoms, 243 k-points, bands at 1 k-point): 8 s on 16 vCPUs (AMD EPYC 9R45).", "Our DFT code, r²SCAN single point with band energies (4 atoms, 243 k-points, bands at 4 k-points): 3 s on 4 vCPUs (Intel Xeon 6975P-C).", "Our DFT code, r²SCAN DFPT Γ-point phonons, permittivity and Born charges with their ground state (4 atoms, 288 k-points, further k-points of its own for the field's response): 31 s on 4 vCPUs (Intel Xeon 6975P-C).", "pydefect, finite-size charge corrections, 10 runs: 2 to 4 s each on 4 vCPUs (AMD EPYC), summing to 31 s.", "Its runs, timed or not, include those on the perfect crystal, and the semilocal search for the defect's structures."]}}